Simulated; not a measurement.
{"formula": "LaCuOSe", "space_group": "P4/nmm", "property": "point defect", "of": {"defect": "N on O's site"}, "method": {"name": "DD-RSH-CAM supercell at one k-point, with the atoms held where r²SCAN left them after a search in PBEsol, and corrected for its size", "program": "VASP 6.6.1, with our DFT code for the band gap and the permittivities, and pydefect 0.10.1 for the correction", "known_error": "Four deep acceptors' levels were 0.4 to 1.2 eV deeper than measured."}, "notes": ["Charges from +1 to −1 were calculated, in a supercell of 64 atoms whose images lie 11.5 Å apart. There, at one mean-value k-point, away from Γ, VASP relaxed nine defect structures with PBEsol, and then, with r²SCAN, the best at each charge that the defect held. A relaxation stops, often at its first step in the second functional, once it is predicted to gain under 4 meV more in the first or 8 meV in the second, and that gain is counted. One that runs out of steps may have up to 50 meV left. The size correction (after Kumagai and Oba) uses a static permittivity of 17 to 21 by axis.", "Only the nearest neighbours are listed, so longer bonds may be left out.", "A shallow level's depth isn't the hybrid's own, since the model takes its mass and permittivity from the study in r²SCAN.", "The remaining notes are on the crystal's structure and ground state.", "r²SCAN puts Cu's and Ag's filled d levels too high, so such a compound's gap is typically 0.6 to 1.1 eV too narrow, and can close."], "caution": "Some of these results are doubtful; see the notes after them.", "values": {"host_band_gap_eV": 3.29, "stable_charges": [0, -1], "transition_levels": [{"charges": "0/-1", "above_valence_band_eV": 0.04, "below_conduction_band_eV": 3.26, "kind": "shallow acceptor"}]}, "structure": {"origin_choice": 2, "cell": {"a": 4.057, "c": 8.815}, "sites": [["La", "2c", 0.25, 0.25, 0.3596], ["Cu", "2a", 0.75, 0.25, 0], ["O", "2b", 0.75, 0.25, 0.5], ["Se", "2c", 0.25, 0.25, 0.8331]], "relaxed_in": "r²SCAN", "starting_structure": "a measured one from the Crystallography Open Database"}, "ground_state": {"method": "r²SCAN", "program": "our DFT code", "energy_above_hull_meV_per_atom": 0, "magnetic_order": "none"}, "notes_on_the_results": {"notes": ["VASP then ran DD-RSH-CAM on three of the defect's structures and on the perfect cell, with the atoms held. Those are the states that were stable in r²SCAN or might become so, and the hybrid hasn't tested any other charge. The valence-band top is the perfect cell's highest level, moved by r²SCAN's step from its k-point to the true top, and the gap of 3.3 eV is DD-RSH-CAM's by our DFT code. DD-RSH-CAM's share of exact exchange falls from 100% at short range to 14% at long range, which is the inverse of the crystal's electronic permittivity, and is half way between at 0.4 Å. In our tests DD-RSH-CAM gives Cu₂O its measured gap, but makes those of CuCl, CuBr and CuI 0.5 to 0.8 eV too wide.", "As the Fermi level rises through the gap, the defect's charge goes from 0 to −1. (0/−1) is shallow: no deeper state of its hole was found, and a hydrogen-like model with a calculated band mass of 1 free-electron masses binds it by roughly 0.036 eV. No positive state was found to be stable in the gap (though the crossing (+1/−1) lies only 0.17 eV inside the valence band).", "Counting from the valence-band top, the study from r²SCAN's energies, in HSE06's gap of 2.7 eV, has (0/−1) shallow, about 0.036 eV from the valence-band top by a hydrogen-like model.", "At a charge of −1, it has 4 La at 2.32 Å and 4 O at 2.91 Å, where O had 4 La at 2.38 Å and 4 O at 2.87 Å.", "In DD-RSH-CAM some of the charge is in a band at a charge of 0, so that state is left out.", "Much of the conduction-band bottom lies on La, whose 4f levels r²SCAN misplaces, so the defect's levels are less sure than usual.", "These further numbers aren't settled. A state at a charge of 0 isn't counted, since some of the charge is in a band. If it is counted, then by DD-RSH-CAM's own states, at +1, 0 and −1, (0/−1) lies 0.26 eV above the valence-band top. The energy of so spread a hole depends on the cell. At its one k-point, the perfect crystal's highest filled level lies 0.11 eV below the valence-band top, and the hole gains up to 0.24 eV by exchange with itself."]}, "run_times": {"this_property": ["Our DFT code, r²SCAN DFPT permittivity and Born charges with their ground state (8 atoms, 100 k-points, further k-points of its own for the field's response): 57 s on 4 vCPUs (AMD EPYC).", "Our DFT code, RPA@r²SCAN dielectric matrix at one q-point with its ground state (8 atoms, 4 k-points, 1,302 empty bands, 150 eV screening cutoff): 12 s on 16 vCPUs (AMD EPYC).", "Our DFT code, DD-RSH-CAM single point (8 atoms, 64 k-points): 15 s on 16 vCPUs (AMD EPYC).", "Our DFT code, DD-RSH-CAM's screened stand-in single point with band energies (8 atoms, 64 k-points, bands at 2 k-points): 26 s on 16 vCPUs (AMD EPYC).", "Our DFT code, r²SCAN single point (8 atoms, 64 k-points): 8 s on 4 vCPUs (AMD EPYC).", "Our DFT code, HSE06 single point with band energies (8 atoms, 64 k-points, bands at 2 k-points): 39 s on 16 vCPUs (AMD EPYC).", "Our DFT code, r²SCAN single point with band energies (8 atoms, 128 k-points, bands at 4 k-points): 8 s on 4 vCPUs (AMD EPYC).", "Our DFT code, r²SCAN DFPT Γ-point phonons, permittivity and Born charges with their ground state (8 atoms, 100 k-points, further k-points of its own for the field's response): 32 s on 16 vCPUs (AMD EPYC).", "pydefect, finite-size charge corrections, 10 runs: 2 to 3 s each on 4 vCPUs, summing to 24 s.", "Its runs, timed or not, include those on the perfect crystal, and the semilocal search for the defect's structures."]}}